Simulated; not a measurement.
{"material": "amorphous SiO₂/largely crystalline HfO₂ with an oxide layer of 75% Lu and 25% La", "family": "dipole layers between amorphous silica and largely crystalline hafnia", "design": {"dopant": "La", "codopant": "Lu", "share": 75}, "added_cations_1e14_per_cm2": {"La": 1.81, "Lu": 5.44}, "method": "Learned potentials made this structure. NEP89 quenched the two films, and PET-MAD relaxed them, and then, with every mass set to 25 u, melted the middle of the stack at 5000 K, held it at 3200 K for 4.5 ps, cooled it to 1400 K in 9 ps and then to 100 K, and relaxed it. r²SCAN at 500 eV (PAW, Γ point, dipole correction) then relaxed it for up to 12 steps, towards 0.12 eV/Å. Atoms tagged 0 stayed where the potentials put them, and those tagged 2 moved as one body. The undoped stacks' and crystalline oxides' values were calculated beforehand in the DFT code, with the same PAW files. A threshold shift is the vacuum step of a blank, which is the same stack with a layer of HfO₂, less this stack's.", "check_against_measurements": "This method missed its check: for six elements, differences between mean shifts were 0.32 V off, where 0.25 was allowed and predicting no change gives 0.44. That supports a large change's direction, and not its size. The other quantities are unchecked. No measured shift was compared for Lu.", "limits": "There is no silicon channel, gate metal or fixed charge, and the layer was put at the interface by hand. The potentials have no explicit long-range electrostatics. PET-MAD's energies favour large dipoles more than r²SCAN's do, so it probably exaggerates differences between layers. The slab's free faces can set its gap. The melt's height is fixed by an assumed volume for each oxide, which the added thickness mostly repeats.", "note": "This is one small glass. Its step scatters from glass to glass by 0.6 to 1.2 V, depending on the layer, so only the mean of many is a prediction. A state's shares are as the DFT code divides it among the atoms, and another division would give other shares.", "zero_of_the_shifts": "The blank only adds HfO₂ to HfO₂, which should shift nothing, yet its vacuum step lies 0.26 ± 0.05 V from that of the stack with no layer, for an unknown cause. So the zero of these shifts is unsure by about that much, and those from the blank were mostly more negative than the measured ones.", "threshold_shift_of_all_cells_V": {"mean": -0.294, "standard_error": 0.073, "cells": 128, "mean_from_the_stack_with_no_layer": -0.029}, "r2SCAN": {"vacuum_step_hafnia_less_silica_eV": -0.365, "slab_gap_eV": 4.166, "highest_filled_state_shares": {"O": 0.83, "Si": 0.0, "Hf": 0.02, "Lu": 0.14, "La": 0.0}, "lowest_empty_state_shares": {"O": 0.63, "Si": 0.17, "Hf": 0.02, "Lu": 0.1, "La": 0.07}, "threshold_shift_V": -1.28, "largest_force_left_eV_per_angstrom": 0.099, "dopants": {"La": {"effective_coordination_number": 5.42, "oxygen_bond_angstrom": 2.479, "share_of_its_oxygens_on_Si": 0.64, "share_of_its_oxygens_on_Hf": 0.55}, "Lu": {"effective_coordination_number": 4.94, "oxygen_bond_angstrom": 2.177, "share_of_its_oxygens_on_Si": 0.55, "share_of_its_oxygens_on_Hf": 0.41}}, "Si_O_Si_bridges": 42, "oxygens_on_one_Si": 12, "O_O_bonds": 0}, "structure_from_the_learned_potentials": {"cell_angstrom": [10.5, 10.5, 29.0], "elements": "O O O O O O Si Si Si O O O Si O Si Si Si Si O O O O O Si O O O Si O O Si O O O Si O O O Si O O Si O O O O O Si Si O Si O O O O O Si O O Si O Si O Si Si Si O O Si O O O O Hf Hf O Hf Hf O O Hf O O O Hf O O O O O O O Hf O Hf O O O O O Hf Hf O O O Hf Hf Hf O Hf O Hf O O O Hf O Hf O O O O O Hf O O O O O Hf O O Hf O Hf O O O Hf O O Hf Hf O O Lu O La O Lu O Lu Lu Lu O O Lu O La O O O O O", "tags": "11001100000011010001100001110101101101101100000100001011100001010101011112222112122221212122212121222122211211112112121221211112221211111111221211111111111111111111", "positions_angstrom": [[9.961, 3.599, 9.965], [2.61, 5.111, 10.464], [2.245, 6.961, 6.097], [9.739, 0.756, 5.31], [1.849, 0.198, 11.694], [7.003, 10.183, 10.596], [4.377, 3.445, 6.878], [8.325, 4.834, 6.658], [2.793, 5.748, 7.025], [3.972, 4.904, 6.246], [1.731, 2.239, 8.948], [9.006, 8.667, 5.638], [3.506, 0.121, 11.803], [3.717, 9.273, 12.71], [6.05, 4.673, 8.886], [7.962, 9.643, 11.907], [5.438, 9.182, 6.714], [8.047, 7.608, 6.435], [8.058, 1.578, 7.081], [1.01, 5.208, 12.811], [3.596, 7.368, 11.027], [2.16, 9.079, 7.847], [0.265, 2.458, 6.887], [9.608, 6.411, 8.669], [4.755, 3.789, 8.438], [7.267, 4.146, 9.901], [1.349, 7.961, 12.411], [0.37, 10.397, 11.11], [3.973, 8.956, 6.039], [7.359, 10.196, 13.325], [6.451, 1.424, 6.958], [8.678, 4.61, 12.138], [8.267, 8.099, 11.825], [10.213, 9.863, 7.517], [8.727, 4.468, 10.533], [10.38, 1.227, 10.37], [1.187, 9.284, 5.44], [5.301, 5.796, 9.801], [8.058, 3.745, 13.442], [9.506, 5.06, 7.771], [9.306, 6.01, 10.205], [2.167, 4.489, 11.938], [5.422, 9.258, 8.357], [1.712, 4.614, 7.497], [3.032, 2.526, 6.764], [6.487, 8.022, 6.308], [5.645, 2.652, 6.246], [3.701, 6.2, 9.908], [9.346, 2.083, 6.22], [3.34, 6.514, 8.337], [2.411, 8.58, 6.311], [6.914, 4.845, 7.505], [3.5, 7.105, 13.852], [8.411, 7.38, 8.044], [0.445, 9.235, 10.017], [7.136, 2.584, 12.857], [0.705, 2.578, 10.192], [0.404, 7.352, 8.44], [8.251, 6.157, 5.721], [1.647, 2.975, 7.519], [6.047, 0.08, 6.155], [2.939, 7.818, 12.483], [5.942, 1.275, 8.491], [7.23, 9.964, 14.964], [10.173, 9.781, 5.896], [5.734, 10.431, 9.502], [8.738, 3.546, 5.737], [4.361, 0.066, 10.398], [0.667, 8.96, 8.461], [6.79, 8.422, 15.196], [9.626, 10.226, 12.168], [1.555, 3.021, 11.494], [7.146, 4.715, 14.356], [1.973, 4.356, 22.158], [8.97, 4.35, 22.164], [0.221, 0.214, 21.866], [0.226, 6.939, 23.259], [7.291, 7.919, 19.548], [3.826, 4.002, 17.928], [7.224, 5.465, 21.879], [8.925, 0.038, 18.069], [7.224, 0.216, 21.873], [5.475, 5.796, 23.69], [0.205, 2.936, 21.675], [3.722, 1.686, 23.259], [9.005, 6.914, 19.886], [1.971, 0.546, 23.676], [5.469, 4.14, 20.033], [5.47, 2.984, 23.643], [4.223, 1.428, 17.484], [1.981, 8.239, 23.622], [3.74, 8.188, 21.67], [0.217, 1.688, 23.258], [0.591, 6.428, 18.619], [3.731, 6.941, 23.258], [8.955, 9.464, 20.008], [8.977, 8.236, 23.636], [5.533, 6.908, 19.707], [1.977, 5.799, 23.682], [1.965, 2.986, 23.625], [5.476, 9.601, 22.154], [0.119, 8.207, 19.502], [8.973, 0.541, 23.684], [3.726, 0.216, 21.864], [5.481, 8.238, 23.634], [7.197, 2.73, 19.508], [5.583, 0.04, 18.385], [5.476, 4.35, 22.167], [4.668, 3.322, 14.977], [3.816, 2.762, 19.558], [2.072, 4.068, 20.011], [5.426, 5.478, 18.243], [5.468, 0.541, 23.682], [8.812, 4.094, 19.949], [1.987, 8.998, 19.945], [7.22, 1.687, 23.266], [2.228, 10.173, 15.78], [8.972, 9.6, 22.157], [5.934, 0.333, 15.525], [8.979, 5.794, 23.688], [3.73, 2.937, 21.678], [10.117, 8.971, 17.788], [3.728, 5.463, 21.874], [2.126, 1.173, 16.995], [7.144, 1.322, 17.867], [5.469, 9.398, 20.059], [8.977, 1.57, 19.57], [8.964, 2.984, 23.642], [7.218, 2.934, 21.681], [1.974, 9.605, 22.15], [5.468, 1.552, 19.804], [0.222, 5.462, 21.873], [3.814, 8.141, 19.525], [2.143, 1.622, 19.164], [0.29, 2.487, 19.486], [0.265, 3.89, 18.119], [7.181, 9.283, 18.055], [9.437, 6.526, 14.293], [2.013, 5.078, 18.098], [3.38, 6.492, 18.52], [0.22, 8.187, 21.673], [7.228, 6.941, 23.265], [9.245, 5.433, 18.479], [7.23, 8.185, 21.676], [4.001, 1.313, 12.692], [9.986, 6.92, 12.366], [9.193, 5.284, 16.52], [10.41, 1.047, 14.566], [1.947, 5.269, 16.073], [5.083, 2.954, 13.014], [0.159, 1.122, 17.686], [7.589, 6.405, 15.601], [5.83, 2.428, 16.394], [0.096, 4.88, 14.987], [9.4, 3.158, 14.217], [6.698, 3.834, 17.825], [3.754, 5.248, 14.962], [5.222, 6.091, 16.288], [4.199, 8.959, 15.377], [3.537, 4.423, 12.797], [7.371, 6.412, 18.016], [4.21, 9.138, 17.786], [1.392, 2.34, 15.59], [8.6, 0.024, 15.72]]}, "structure_after_r2SCAN": {"cell_angstrom": [10.5, 10.5, 29.0], "elements": "O O O O O O Si Si Si O O O Si O Si Si Si Si O O O O O Si O O O Si O O Si O O O Si O O O Si O O Si O O O O O Si Si O Si O O O O O Si O O Si O Si O Si Si Si O O Si O O O O Hf Hf O Hf Hf O O Hf O O O Hf O O O O O O O Hf O Hf O O O O O Hf Hf O O O Hf Hf Hf O Hf O Hf O O O Hf O Hf O O O O O Hf O O O O O Hf O O Hf O Hf O O O Hf O O Hf Hf O O Lu O La O Lu O Lu Lu Lu O O Lu O La O O O O O", "tags": "11001100000011010001100001110101101101101100000100001011100001010101011112222112122221212122212121222122211211112112121221211112221211111111221211111111111111111111", "positions_angstrom": [[9.947, 3.576, 9.922], [2.612, 5.046, 10.338], [2.245, 6.961, 6.097], [9.739, 0.756, 5.31], [1.816, 0.215, 11.66], [7.001, 10.194, 10.505], [4.377, 3.445, 6.878], [8.325, 4.834, 6.658], [2.793, 5.748, 7.025], [3.972, 4.904, 6.246], [1.731, 2.239, 8.948], [9.006, 8.667, 5.638], [3.475, 0.142, 11.732], [3.737, 9.286, 12.592], [6.05, 4.673, 8.886], [7.946, 9.63, 11.803], [5.438, 9.182, 6.714], [8.047, 7.608, 6.435], [8.058, 1.578, 7.081], [1.029, 5.246, 12.635], [3.534, 7.354, 10.955], [2.16, 9.079, 7.847], [0.265, 2.458, 6.887], [9.608, 6.411, 8.669], [4.755, 3.789, 8.438], [7.25, 4.109, 9.881], [1.363, 8.049, 12.399], [0.34, 10.387, 11.086], [3.973, 8.956, 6.039], [7.266, 10.189, 13.159], [6.451, 1.424, 6.958], [8.638, 4.55, 12.095], [8.26, 8.092, 11.665], [10.213, 9.863, 7.517], [8.715, 4.435, 10.502], [10.355, 1.204, 10.322], [1.187, 9.284, 5.44], [5.308, 5.792, 9.804], [8.166, 3.546, 13.339], [9.506, 5.06, 7.771], [9.288, 5.977, 10.185], [2.176, 4.471, 11.823], [5.422, 9.258, 8.357], [1.712, 4.614, 7.497], [3.032, 2.526, 6.764], [6.487, 8.022, 6.308], [5.645, 2.652, 6.246], [3.698, 6.174, 9.882], [9.346, 2.083, 6.22], [3.34, 6.514, 8.337], [2.411, 8.58, 6.311], [6.914, 4.845, 7.505], [3.569, 7.105, 13.717], [8.411, 7.38, 8.044], [0.444, 9.22, 10.008], [7.165, 2.464, 12.733], [0.682, 2.554, 10.171], [0.404, 7.352, 8.44], [8.251, 6.157, 5.721], [1.647, 2.975, 7.519], [6.047, 0.08, 6.155], [2.942, 7.836, 12.415], [5.942, 1.275, 8.491], [7.375, 10.005, 14.801], [10.173, 9.781, 5.896], [5.72, 10.438, 9.478], [8.738, 3.546, 5.737], [4.327, 0.104, 10.33], [0.667, 8.96, 8.461], [6.935, 8.461, 15.021], [9.597, 10.197, 12.118], [1.545, 2.993, 11.459], [7.298, 4.367, 14.443], [2.229, 4.583, 21.735], [9.226, 4.577, 21.741], [0.477, 0.442, 21.443], [0.482, 7.166, 22.836], [7.514, 8.186, 19.134], [4.004, 4.292, 17.518], [7.48, 5.692, 21.456], [9.23, 0.278, 17.662], [7.48, 0.443, 21.45], [5.732, 6.023, 23.267], [0.462, 3.163, 21.252], [3.978, 1.914, 22.836], [9.227, 7.197, 19.484], [2.227, 0.774, 23.253], [5.681, 4.38, 19.618], [5.726, 3.211, 23.22], [4.539, 1.805, 17.171], [2.237, 8.466, 23.199], [3.996, 8.416, 21.248], [0.474, 1.915, 22.835], [0.804, 6.685, 18.258], [3.987, 7.168, 22.835], [9.227, 9.726, 19.582], [9.233, 8.464, 23.213], [5.756, 7.166, 19.325], [2.233, 6.027, 23.259], [2.221, 3.213, 23.202], [5.733, 9.828, 21.731], [0.374, 8.468, 19.096], [9.229, 0.768, 23.261], [3.982, 0.443, 21.441], [5.737, 8.465, 23.211], [7.483, 2.946, 19.097], [5.868, 0.328, 17.887], [5.732, 4.578, 21.744], [4.744, 3.272, 14.731], [4.124, 2.969, 19.103], [2.322, 4.275, 19.616], [5.62, 5.713, 17.91], [5.724, 0.768, 23.259], [9.05, 4.334, 19.569], [2.237, 9.258, 19.554], [7.476, 1.914, 22.843], [2.483, 10.59, 15.384], [9.228, 9.828, 21.734], [6.13, 0.382, 15.461], [9.235, 6.021, 23.265], [3.986, 3.164, 21.255], [10.451, 9.236, 17.365], [3.984, 5.69, 21.451], [2.509, 1.632, 16.541], [7.485, 1.603, 17.449], [5.736, 9.663, 19.609], [9.297, 1.817, 19.144], [9.22, 3.212, 23.219], [7.474, 3.161, 21.258], [2.231, 9.832, 21.728], [5.787, 1.781, 19.398], [0.479, 5.689, 21.45], [4.067, 8.432, 19.129], [2.402, 1.862, 18.707], [0.59, 2.724, 19.092], [0.519, 4.133, 17.754], [7.472, 9.542, 17.65], [9.457, 6.47, 14.085], [2.231, 5.36, 17.794], [3.616, 6.796, 18.105], [0.476, 8.414, 21.25], [7.485, 7.168, 22.842], [9.48, 5.67, 18.15], [7.486, 8.413, 21.253], [3.936, 1.341, 12.622], [10.031, 6.962, 12.244], [9.306, 5.271, 16.254], [10.793, 0.986, 14.445], [2.046, 5.503, 15.798], [5.1, 2.945, 12.755], [0.435, 1.384, 17.102], [7.696, 6.388, 15.361], [6.39, 2.739, 15.868], [0.267, 4.758, 14.819], [9.547, 3.001, 14.002], [6.902, 4.08, 17.465], [3.855, 5.22, 14.796], [5.415, 6.198, 15.904], [4.405, 8.964, 15.134], [3.568, 4.45, 12.638], [7.576, 6.643, 17.642], [4.42, 9.436, 17.395], [1.633, 2.762, 15.162], [8.794, 0.082, 15.388]]}, "run_times": ["melt and quench of 2 cells with the learned potential PET-MAD, 64 runs (164 atoms): 2,063 to 4,478 s each on 4 vCPUs (AMD EPYC, Intel Xeon).", "r²SCAN relaxation, 128 runs (164 atoms): 134 to 1,118 s each on 16 vCPUs (AMD EPYC, Intel Xeon).", "HSE06 single point, 4 runs (164 atoms): 460 to 933 s each on 16 vCPUs (AMD EPYC, Intel Xeon)."]}